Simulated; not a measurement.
{"step": "Ta(CH3)Br4* + H* → TaBr4* + CH4*", "face": "Al₃Ta(110)", "about": "Part of a network of reactions for the thermal atomic layer deposition of Al3Ta on itself. The slab was cut from the crystal at rev-vdW-DF2's lattice (a = 3.846, c = 8.550 Å), and is 8.1 Å thick, with its lowest 57% of atoms held and Al outermost. In rev-vdW-DF2 it had the lowest surface energy of 23 endings of 9 low-index faces that aren't polar, each in its smallest cell, at chemical potentials midway between those of the film's equilibria with its two neighbouring solids. In rev-vdW-DF2's tests of this slab with Cl, CO and an adatom, a finer k-mesh than the energies' moved an energy of adsorption by up to 0.01 eV (0.7%), a wider cell (where the site was the same) by 0.01 eV (0.6%), and more held layers by 0.04 eV (2.3%), where the percentages are of those energies' mean size.", "method": "Plane-wave PAW DFT in our DFT code. rev-vdW-DF2 made the structures and vibrations, from starts that learned potentials proposed, and r²SCAN+rVV10, optB88-vdW and RPBE are single points on those structures. optB88-vdW is close kin to rev-vdW-DF2, so their agreement shows little, and RPBE has no dispersion, so it binds large fragments too weakly. A star marks what is adsorbed. Each fragment is alone in its cell on a clean face, where a film that grows is crowded and rough. Energies are electronic, with no zero-point energy unless they say so. The slab is Al66Ta18, with its lowest 48 atoms held, in a cell of 1.40 nm² by 25 Å, with a dipole correction. Its k-mesh is 2×2 shifted for structures and 3×3 for energies, which are extrapolated from a Gaussian smearing of 0.2 eV. Each energy had a search for lower electronic states. rev-vdW-DF2's also tested for a magnet, and the other methods have spin only where it found one. Wavenumbers are with the slab held still, so by the reduced mass the stretch of a bond to one of its atoms is too low, by up to about half where that atom is much the lighter. Reactants and products are each at their lowest found, and apart, from runs that aren't among those timed here. Atoms count as bonded within 1.22 times the sum of their covalent radii plus 0.1 Å, and hollows of different stacking aren't told apart.", "search": "The learned potential PET-MAD began 36 scans and 80 guesses with the bonds half made, and refined the lowest, which it also tried at 24 other places. Another learned potential climbed from 32 copies of the lowest tops. DFT tried 4 of the lowest paths, and a lower one may exist. Moves between sites and conformers are taken to be faster than the step. One calculator jumped between all these structures, which is the likely cause of any warning on its trajectory's energy.", "known_errors": ["Against 15 barriers of small molecules on Ru, Rh, Ir and NiAl, derived from measurements (three are those of functionals that match molecular beams, one of them RPBE), the mean absolute error was 0.41 eV (46% of the mean size) in rev-vdW-DF2, 0.50 (55%) in r²SCAN+rVV10, 0.35 (39%) in optB88-vdW and 0.16 (18%) in RPBE. On average rev-vdW-DF2 put the 7 from the gas 0.56 eV (77%) too low, the 5 splittings on the surface 0.29 eV (31%) too low and the 3 recombinations 0.28 eV (22%) too high. In rev-vdW-DF2, 29 differences between them of over 0.2 eV (0.87 on average) were 58% off, and 86% had the right sign. So rev-vdW-DF2 missed our pass mark (0.2 eV and 25%, with differences under 50% off and 85% right in sign). RPBE met it. Trends between faces are barely tested. No measured case had a halogen, a precursor or a large ligand, or was on Mo or a silicide.", "In all 26 whole reactions that were checked against tabulated enthalpies (of metal halides, carbonyls and RuO₄), all four methods put the way from the gaseous precursor to the film too far uphill, by a mean 1.6 to 1.9 eV a molecule (47% to 57% of the mean size). Their spread doesn't show this error, and how it's shared among the steps is unknown.", "A random 162 steps were searched again on PET-MAD alone, about three times as hard and from another seed. In rev-vdW-DF2 its top was over 0.1 eV lower (about 14% of a typical barrier) in 24, and that much higher in 11. Only 10 of the lower ones were converged saddles that lead to the products, and those were at most 0.5 eV lower.", "As a test of the program alone, VASP made r²SCAN+rVV10 single points on the same structures for 1099 steps of smaller fragments without spin. Its barriers differed from our DFT code's by a mean 0.004 eV (0.6% of their mean size), and by at most 0.03."], "outcome": "The top is a saddle that was converged on DFT's forces, with a negative curvature along its mode. DFT relaxations from its two sides gave the structures before and after it. Those could stop at 0.05 eV/Å, so either may be a shelf and no true minimum.", "top_above_the_reactants_eV": {"rev-vdW-DF2": 0.45, "r²SCAN+rVV10": 0.6, "optB88-vdW": 0.51, "RPBE": 0.53, "range": "0.15 eV, 29% of their mean size (0.15 eV without RPBE)"}, "reaction_energy_eV": {"rev-vdW-DF2": -1.47, "r²SCAN+rVV10": -1.32, "optB88-vdW": -1.43, "RPBE": -1.66, "range": "0.34 eV, 23% of their mean size (0.15 eV without RPBE)", "signs": "agree"}, "rates": {"about": "By transition-state theory, at kT/h over the highest in free energy of the top and the two sides, with no tunnelling, diffusion or count of equivalent paths. Where two fragments meet, a constant is per site, and is to be multiplied by both coverages. The adsorbate's atoms vibrate harmonically on a rigid slab, with imaginary modes and those under 50 cm⁻¹ raised to that, which understates the entropy of what is loosely bound.", "°C": [200, 300, 400], "forward": {"rev-vdW-DF2_zero_point_change_to_the_top_eV": 0.02, "rev-vdW-DF2_prefactor_over_the_top_at_300_°C_per_s": "3.7e+12", "log10_rate_constant_per_s": {"rev-vdW-DF2": [7.5, 8.4, 9.1], "r²SCAN+rVV10": [5.9, 7.1, 7.9], "optB88-vdW": [6.9, 7.9, 8.6], "RPBE": [6.6, 7.7, 8.4], "range": [1.6, 1.3, 1.2], "range_without_RPBE": [1.6, 1.3, 1.2]}}, "backward": {"rev-vdW-DF2_zero_point_change_to_the_top_eV": -0.07, "rev-vdW-DF2_prefactor_over_the_top_at_300_°C_per_s": "7.1e+09", "log10_rate_constant_per_s": {"rev-vdW-DF2": [-9.7, -6.3, -4.0], "r²SCAN+rVV10": [-9.7, -6.4, -4.0], "optB88-vdW": [-9.9, -6.5, -4.1], "RPBE": [-12.7, -8.8, -6.1], "range": [3.0, 2.5, 2.1], "range_without_RPBE": [0.2, 0.2, 0.1]}}}, "in_rev-vdW-DF2": {"apart": {"Ta(CH3)Br4*": "Ta to 4 Al and 1 Ta; Br to 1 Al (×4)", "H*": "H to 2 Al", "TaBr4*": "Ta to 4 Al and 1 Ta; Br to 1 Al (×4)", "CH4*": "no bond to the slab"}, "along_the_path": {"before": {"eV_against_the_top_on_the_structures_mesh": -0.68, "parting_Ta1–C6_Å": 2.25, "forming_C6–H10_Å": 2.33, "bonded": "Ta to 3 Al and 1 Ta; Br to 1 Al (×3); H to 1 Al"}, "top": {"eV_against_the_top_on_the_structures_mesh": 0.0, "parting_Ta1–C6_Å": 2.47, "forming_C6–H10_Å": 1.38, "bonded": "Ta to 4 Al and 1 Ta; Br to 1 Al (×3)"}, "after": {"eV_against_the_top_on_the_structures_mesh": -1.94, "parting_Ta1–C6_Å": 5.8, "forming_C6–H10_Å": 1.1, "bonded": "Ta to 4 Al and 1 Ta; Br to 1 Al (×4)"}}, "at_the_top": {"bonds_to_the_slab_Å": {"Ta1–Al(s)": [2.84, 3.1, 3.24, 3.38], "Ta1–Ta(s)": [3.05], "Br2–Al(s)": [2.43], "Br3–Al(s)": [2.4], "Br4–Al(s)": [2.48]}, "own_bonds_Å": {"Ta1–Br2": 2.72, "Ta1–Br3": 2.78, "Ta1–Br4": 2.81, "Ta1–Br5": 2.62, "Ta1–C6": 2.47, "Ta1–H10": 1.85, "C6–H10": 1.38}, "bader_charge_e": -1.78, "bader_charges_e": {"Ta1": 1.3, "Br2": -0.68, "Br3": -0.69, "Br4": -0.7, "Br5": -0.53, "C6": -0.27}, "work_function_eV": {"clean": 4.01, "with_it": 4.93}, "d_band_centre_of_the_bonded_atoms_when_clean_eV": 0.47, "largest_move_of_a_slab_atom_Å": 0.14, "wavenumbers_cm-1": "754i 27 35 47 49 77 82 94 102 109 119 141 152 157 169 179 182 242 284 409 577 878 978 1193 1354 1398 1760 2899 2971 3078", "structure_Å": "Ta1 0.00 0.00 1.86; Br2 0.94 -2.47 2.50; Br3 -1.60 2.19 2.46; Br4 -2.39 -1.38 2.37; Br5 -0.14 0.11 4.47; C6 2.36 0.33 2.51; H7 2.94 -0.23 1.76; H8 2.27 -0.22 3.45; H9 2.90 1.27 2.74; H10 1.42 1.18 1.95; Ta(s) -0.40 -0.15 -1.16; Al(s) -1.82 2.00 0.08; Al(s) 0.98 -2.33 0.08; Al(s) 0.97 2.03 0.13; Al(s) -1.82 -2.24 0.11"}}, "notes_on_the_results": {"doubts": ["The minimum just before the top, with the reactants side by side, lies 0.24 eV below them apart, so the barrier from there is that much higher."]}, "run_times": ["a search for a fragment's poses with the learned potential PET-MAD (93 atoms): 538 s on 16 vCPUs (Intel Xeon).", "a search for a step's saddles with the learned potential PET-MAD (94 atoms): 3,446 s on 16 vCPUs (AMD EPYC).", "rev-vdW-DF2 search for a saddle and its ends in our DFT code, with the learned potential PET-MAD choosing the steps, 2 runs (94 atoms): 1,681 to 2,501 s each on 16 vCPUs (Intel Xeon).", "rev-vdW-DF2 relaxation of a slab in our DFT code (84 atoms): 35 s on 16 vCPUs (AMD EPYC).", "rev-vdW-DF2 single point on a slab in our DFT code, with a search for lower electronic states, 3 runs (84 to 94 atoms): 18 to 273 s each on 16 vCPUs (AMD EPYC).", "r²SCAN+rVV10 single point on a slab in our DFT code, with a search for lower electronic states, 2 runs (84 to 94 atoms): 126 to 370 s each on 16 vCPUs (AMD EPYC, Intel Xeon).", "optB88-vdW single point on a slab in our DFT code, with a search for lower electronic states, 2 runs (84 to 94 atoms): 29 to 57 s each on 16 vCPUs (AMD EPYC).", "RPBE single point on a slab in our DFT code, with a search for lower electronic states, 2 runs (84 to 94 atoms): 28 to 59 s each on 16 vCPUs (AMD EPYC).", "searches for saddles and their ends with a learned potential, and not DFT (94 atoms): 30 s on one shared H100.", "rev-vdW-DF2 force constants of an adsorbate by finite differences in our DFT code, 2 runs (94 atoms): 379 to 2,024 s each on 16 vCPUs (AMD EPYC, Intel Xeon)."]}